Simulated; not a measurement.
{"formula": "Ac2MgVO6", "space_group": "R-3", "property": "Bader charges", "method": {"name": "r²SCAN+U (U = 1 eV on V), with Bader's analysis of the density", "program": "our DFT code", "known_error": "In our tests on over 100 crystals, our DFT code's and VASP's mean charges of an element differed by 0.01 e in the median, and by about 0.3 e at most, in perchlorates, where our DFT code's match a calculation with all the electrons."}, "notes": ["A Bader charge is not an oxidation state: in a salt it's usually smaller, and in an alloy it also counts how the atoms share the space.", "Our own script averages the atoms' charges, and gives any maximum of the density on a bond between two like atoms of a non-metal or metalloid to those atoms.", "The values leave out spin–orbit coupling.", "The remaining notes are on the crystal's structure and ground state.", "r²SCAN+U can choose the wrong magnetic order, or give one to a crystal that really has none.", "A U can give moments to a compound with one d electron that really has none, as it does the metal SrVO₃, and VO₂, whose ions really pair."], "structure": {"cell": {"a": 5.641, "c": 13.565}, "sites": [["Mg", "3a", 0, 0, 0], ["Ac", "6c", 0, 0, 0.2503], ["V", "3b", 0, 0, 0.5], ["O", "18f", 0.0092, 0.4641, 0.247]], "relaxed_in": "r²SCAN+U (U = 1 eV on V)", "starting_structure": "a calculated one, made by putting other elements into a structure from the Materials Project or the Crystallography Open Database and relaxing it with the learned potential PET-OMat"}, "values": {"mean_charges_e": {"Mg": 1.75, "Ac": 2.27, "V": 2.2, "O": -1.42}, "mean_basin_volumes_Å3": {"Mg": 4.3, "Ac": 19.8, "V": 6.6, "O": 12.3}}, "ground_state": {"method": "r²SCAN+U", "program": "our DFT code", "energy_above_hull_meV_per_atom": 0, "magnetic_order": "ferromagnetic"}, "run_times": {"this_property": ["Our DFT code, r²SCAN+U single point with Bader charges (10 atoms, 8×8×8 k-mesh, spin-polarised): 34 s on 16 vCPUs (Intel Xeon)."]}}